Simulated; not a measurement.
{"material": "amorphous Ta₂O₅", "defect": "Lu in place of Ta", "method": "These results are calculated by density functional theory, in the hybrid HSE06 unless a key names another functional. The film is modelled by 6 periodic cells, with no surface, which were chosen from 8 for a low energy and a wide gap. First the learned potential PET-MAD-S 1.6 quenched them from the melt at about 70 K/ps, with springs to keep hot anions from pairing. r²SCAN then aged each by keeping whichever of over 100 local disturbances lowered it, and r²SCAN+rVV10 relaxed it to zero stress. Plain r²SCAN then relaxed its atoms once more. Each site is a random Ta atom of a cell. The film only relaxes about the defect, and isn't melted or annealed with it, so an impurity that was there during growth may be bonded otherwise. Our plane-wave PAW DFT code relaxed each charge at fixed volume and spin, first in r²SCAN (500 eV) from distorted starts and from the neighbouring charges' structures, and then in HSE06 (450 eV) from the best of those, at Γ. Spin–orbit coupling and zero-point motion are left out. Charged cells have Kumagai and Oba's correction, and vertical levels that of Gake et al., both in our own code, with the film's dielectric constants from perturbation theory in r²SCAN, at Γ in one to three of its cells.", "known_error": "In our tests, mostly on vacancies, H and main-group guests in oxides and nitrides, a site's thermodynamic level in HSE06 moved by 0.05 eV in VASP at the same structures (root mean square), by 0.2 in a cell four times as large, and by 0.2 with 60% more starts, which moved a mean of six sites by 0.1. Most hardly moved, and a few by 1 eV or more. Those starts moved HSE06's vertical levels by 0.4 eV, and formation energies in both HSE06 and r²SCAN by 0.2, apart from two sites in Si₃N₄. Where we compared them, HSE06's gaps of such cells lay from about 1.5 eV under measured ones (SiO₂ and AlN) to about 1 over (Nb₂O₅), so whether a level near an edge is in a real film's gap isn't settled.", "check_against_measurements": "In HSE06, eleven vertical levels in amorphous oxides were 0.9 eV from measured absorption, photoemission and detrapping energies (root mean square), which misses our bar of 0.6, though an absorption also has the attraction that these leave out. The error in a change was 1.2 eV, against 2.1 for predicting none. HSE06's thermodynamic levels in two silicate glasses failed against redox potentials in melts: under 80% of pairs were in order, and changes were worse than predicting none. A melt compensates each charge and these cells don't, and the errors follow the defect's charge, by about 1 eV for each unit.", "definitions": "A level is the Fermi level at which two relaxed charges are equal in energy, whatever barrier lies between them. A vertical level keeps the atoms of its first charge, and has no attraction between electron and hole. Each method's edges are its own highest filled and lowest empty levels of the same cell with nothing added. They can be tail states, and they and the film's own traps can lie on the miscoordinated atoms that a fast quench leaves. U is the level at which a charge gains an electron less that at which it loses one. It is given only at sites where every carrier is on or beside the defect, and the spin on the Lu changes in both steps with no bond between anions made or broken, so its mean needn't be the difference of the mean levels. A carrier counts as spread if under about half of it lies in a sphere of 15 atoms' volume. So small a cell can't hold a shallow, hydrogen-like state. A state with no unpaired electron is spin-restricted. Each method has its own state of each charge, which is the lowest that it found, except that one with a spread carrier has to be 0.7 eV lower to count, and one with a carrier trapped elsewhere 0.5 eV. Charges that weren't tried can be lower, as the film itself can trap further carriers. A bond is any contact within 0.45 Å of the covalent radii's sum that no third atom bridges at over 80°. Formation energies have the Fermi level at the method's own valence edge, and exchange atoms with hcp Lu and bcc Ta. They leave out what the glass itself gained, where undoing the defect shows a gain. If the Lu held all the change, its formal valence would be the charge plus 5. An atom's spin or share is that in its Voronoi cell.", "charges_tried": ["0", "−1", "−2"], "site": "6 of 6", "place_angstrom": [8.28, 4.61, 2.24], "bonds_of_the_Ta_that_was_there_in_r2scan": "O at 1.82, O at 1.88, O at 1.92, O at 1.92, O at 2.05 Å", "the_host_cells_atoms_by_number_of_bonds_in_r2scan": {"O": {"2": 54, "3": 21}, "Ta": {"4": 1, "5": 9, "6": 18, "7": 2}}, "structure_before_relaxing_made_from_the_r2scan_host": {"lattice_angstrom": [[11.771, -0.259, -0.158], [-0.258, 11.714, 0.072], [-0.147, 0.063, 10.835]], "positions_angstrom": {"O1": [6.88, 5.65, 2.78], "O2": [3.8, 0.93, 8.19], "O3": [10.75, 1.14, 3.87], "O4": [6.19, 8.53, 7.12], "O5": [8.62, 11.17, 3.33], "O6": [0.07, 5.25, 7.31], "O7": [11.25, 5.93, 4.68], "O8": [5.7, 2.17, 9.89], "O9": [7.59, 6.25, 7.73], "O10": [4.79, 5.9, 7.98], "O11": [0.36, 3.97, 9.86], "O12": [8.88, 4.71, 0.42], "O13": [8.34, 9.63, 6.53], "O14": [4.68, 4.22, 3.54], "O15": [10.03, 8.7, 3.91], "O16": [6.92, 3.32, 1.42], "O17": [3.72, 3.0, 0.75], "O18": [0.02, 7.33, 10.18], "O19": [7.99, 8.76, 2.0], "O20": [2.47, 4.02, 6.28], "O21": [2.38, 10.32, 9.46], "O22": [5.54, 10.63, 3.24], "O23": [1.29, 1.76, 7.26], "O24": [2.24, 11.01, 6.67], "O25": [1.93, 5.25, 3.95], "O26": [4.18, 1.75, 5.39], "O27": [5.2, 10.63, 8.81], "O28": [0.22, 9.36, 5.98], "O29": [8.71, 3.28, 3.51], "O30": [5.91, 9.42, 0.52], "O31": [2.63, 3.12, 8.89], "O32": [11.24, 0.87, 9.79], "O33": [4.19, 6.58, 5.5], "O34": [7.0, 7.18, 4.82], "O35": [10.67, 11.43, 1.7], "O36": [6.95, 1.12, 4.34], "O37": [3.32, 9.97, 1.47], "O38": [2.08, 2.46, 3.25], "O39": [4.24, 0.28, 0.14], "O40": [1.94, 1.11, 10.06], "O41": [7.75, 3.27, 7.35], "O42": [1.88, 0.48, 1.67], "O43": [-0.07, 3.37, 5.35], "O44": [5.27, 11.01, 6.23], "O45": [9.28, 1.61, 5.73], "O46": [8.77, 1.92, 9.84], "O47": [9.37, 9.86, 0.3], "O48": [9.12, 7.62, 10.1], "O49": [10.74, 8.2, 1.55], "O50": [4.25, 6.86, 3.08], "O51": [7.81, 0.35, 7.66], "O52": [9.7, 5.87, 2.59], "O53": [6.9, 6.97, 10.6], "O54": [10.74, 9.3, 8.57], "O55": [1.86, 6.74, 6.01], "O56": [1.03, 7.52, 3.08], "O57": [8.87, 1.57, 1.63], "O58": [0.51, 10.06, 0.28], "O59": [6.21, 4.84, 5.71], "O60": [0.43, 10.75, 3.52], "O61": [9.99, 5.4, 8.98], "O62": [2.64, 8.86, 4.65], "O63": [4.86, 3.24, 7.58], "O64": [4.79, 1.31, 2.74], "O65": [1.16, 0.84, 4.98], "O66": [9.68, 7.58, 6.49], "O67": [11.65, 2.16, 1.5], "O68": [6.76, 0.35, 0.83], "O69": [10.55, 11.29, 6.5], "O70": [6.91, 4.48, 9.39], "O71": [3.49, 8.67, 7.61], "O72": [2.02, 6.32, 8.67], "O73": [3.15, 11.3, 4.21], "O74": [10.78, 2.15, 7.67], "O75": [7.52, 9.66, 9.23], "Ta76": [7.51, 8.73, 10.9], "Ta77": [7.33, 2.0, 0.21], "Ta78": [5.55, 5.86, 4.2], "Ta79": [9.51, 9.79, 2.37], "Ta80": [8.82, 1.89, 7.7], "Ta81": [6.67, 10.31, 7.66], "Ta82": [0.74, 2.27, 9.05], "Ta83": [7.74, 7.66, 6.42], "Ta84": [3.79, 2.84, 2.63], "Ta85": [1.61, 10.39, 4.97], "Ta86": [8.26, 5.8, 9.72], "Ta87": [5.14, 0.19, 4.53], "Ta88": [2.67, 7.04, 4.08], "Ta89": [10.46, 1.18, 0.57], "Ta90": [0.7, 1.01, 3.05], "Ta91": [11.39, 1.3, 5.82], "Ta92": [3.27, 2.45, 6.86], "Ta93": [0.82, 4.99, 5.5], "Ta94": [3.26, 6.86, 7.36], "Ta95": [0.15, 5.69, 9.08], "Ta96": [8.71, 1.35, 3.82], "Ta97": [3.45, 10.6, 8.03], "Ta98": [10.39, 9.36, 6.75], "Ta99": [3.81, 2.0, 9.96], "Ta100": [5.1, 10.8, 1.44], "Ta101": [10.8, 8.6, 10.43], "Ta102": [10.94, 7.14, 3.25], "Ta103": [6.14, 4.61, 7.6], "Ta104": [2.13, 10.98, 0.42], "Lu105": [8.28, 4.61, 2.24]}}, "gap_in_hse06_ev": 4.88, "gap_in_r2scan_ev": 3.79, "levels": [{"charges": "0/−1", "above_valence_edge_in_hse06_ev": 2.24, "below_conduction_edge_in_hse06_ev": 2.64, "above_valence_edge_in_r2scan_ev": 1.25, "notes_on_hse06": ["Here the spin changes on the atoms beside the Lu, and hardly on the Lu itself."]}, {"charges": "−1/−2", "above_valence_edge_in_hse06_ev": 1.18, "below_conduction_edge_in_hse06_ev": 3.7, "above_valence_edge_in_r2scan_ev": 0.54, "notes_on_hse06": ["Here the spin changes on the atoms beside the Lu, and hardly on the Lu itself."]}, {"charges": "0/−2", "above_valence_edge_in_hse06_ev": 1.71, "below_conduction_edge_in_hse06_ev": 3.17, "above_valence_edge_in_r2scan_ev": 0.9}], "vertical_levels": [{"from_charge": "−1", "to_charge": "−2", "above_valence_edge_in_hse06_ev": 3.48, "below_conduction_edge_in_hse06_ev": 1.4}], "states_in_hse06": [{"charge": "0", "unpaired_electrons": 0, "carriers": "on or beside the defect", "lowest_of_the_charges_tried_at_fermi_levels": "below 1.71 eV", "formation_energy_in_r2scan_ev": 2.72, "bonds_of_the_added_Lu": "O at 2.05, O at 2.09, O at 2.10, O at 2.20, O at 2.50, O at 2.72 Å", "new_bonds_between_anions": ["O7–O52 at 1.46 Å"], "other_minima": [{"uncorrected_energy_over_this_in_hse06_ev": -0.24, "unpaired_electrons": 0, "carriers": "some trapped elsewhere in the film"}, {"uncorrected_energy_over_this_in_hse06_ev": 1.11, "unpaired_electrons": 2}], "unpaired_electrons_tried_in_either_method": [0, 2], "starts": {"HSE06": 4, "r²SCAN": 25}, "largest_force_ev_per_angstrom": 0.026, "relaxed_positions_of_atoms_that_moved_over_0.15_angstrom": {"O3": [10.73, 0.99, 3.95], "O5": [8.39, 11.31, 3.03], "O6": [0.02, 5.33, 7.17], "O7": [11.01, 5.96, 4.53], "O12": [9.11, 4.93, 0.48], "O13": [8.46, 9.63, 6.66], "O15": [9.81, 9.06, 3.92], "O16": [6.72, 3.37, 1.32], "O24": [1.99, 10.81, 6.75], "O25": [1.81, 5.41, 3.89], "O28": [0.06, 8.98, 5.54], "O29": [8.48, 2.93, 3.91], "O32": [11.25, 1.02, 9.87], "O36": [6.94, 0.76, 4.76], "O44": [4.99, 10.92, 6.34], "O45": [9.38, 1.27, 5.94], "O49": [10.74, 8.26, 1.7], "O52": [10.47, 5.9, 3.18], "O54": [10.82, 9.09, 8.51], "O56": [1.18, 7.87, 3.24], "O57": [8.91, 2.06, 1.44], "O62": [2.77, 8.87, 4.88], "O64": [4.86, 1.34, 2.88], "O66": [9.65, 7.52, 6.34], "O67": [11.69, 2.23, 1.64], "O69": [10.88, 11.1, 6.43], "O70": [7.04, 4.4, 9.38], "Ta79": [9.36, 9.89, 2.28], "Ta88": [2.77, 7.09, 4.21], "Ta89": [10.47, 1.35, 0.64], "Ta96": [8.66, 1.17, 4.14], "Ta102": [11.19, 7.71, 3.56], "Lu105": [8.41, 4.33, 2.35]}}, {"charge": "−1", "unpaired_electrons": 1, "carriers": "on or beside the defect", "formation_energy_in_r2scan_ev": 3.97, "correction_included_in_hse06_ev": 0.03, "bonds_of_the_added_Lu": "O at 2.03, O at 2.09, O at 2.10, O at 2.25, O at 2.31, O at 2.92 Å", "atoms_with_most_spin": [{"atom": "O52", "spin": 0.8, "from_the_added_atom_angstrom": 2.3, "bonds": "Ta at 1.98, Lu at 2.31 Å"}, {"atom": "O7", "spin": 0.19, "from_the_added_atom_angstrom": 3.9, "bonds": "Ta at 1.91, Ta at 1.96 Å"}], "other_minima": [{"uncorrected_energy_over_this_in_hse06_ev": -0.28, "unpaired_electrons": 1, "carriers": "some trapped elsewhere in the film"}, {"uncorrected_energy_over_this_in_hse06_ev": 0.32, "unpaired_electrons": 1}], "unpaired_electrons_tried_in_either_method": [1], "starts": {"HSE06": 5, "r²SCAN": 11}, "largest_force_ev_per_angstrom": 0.059, "relaxed_positions_of_atoms_that_moved_over_0.15_angstrom": {"O5": [8.43, 11.25, 3.11], "O12": [9.07, 4.77, 0.37], "O13": [8.45, 9.61, 6.67], "O15": [9.83, 8.99, 3.93], "O16": [6.78, 3.33, 1.35], "O18": [0.01, 7.25, 10.32], "O24": [2.01, 10.83, 6.75], "O28": [0.08, 9.03, 5.58], "O29": [8.61, 3.07, 3.82], "O36": [6.93, 0.93, 4.6], "O44": [5.08, 10.96, 6.32], "O45": [9.35, 1.37, 5.87], "O49": [10.79, 8.3, 1.7], "O52": [9.99, 6.14, 2.83], "O54": [10.81, 9.05, 8.51], "O56": [1.12, 7.77, 3.23], "O57": [8.87, 1.77, 1.56], "O61": [10.02, 5.48, 8.84], "O62": [2.74, 8.88, 4.83], "O66": [9.66, 7.52, 6.29], "O69": [10.81, 11.13, 6.47], "Ta79": [9.39, 9.87, 2.31], "Ta96": [8.68, 1.28, 4.01], "Ta102": [11.13, 7.56, 3.61], "Lu105": [8.4, 4.54, 2.34]}}, {"charge": "−2", "unpaired_electrons": 0, "lowest_of_the_charges_tried_at_fermi_levels": "above 1.71 eV", "formation_energy_in_r2scan_ev": 4.51, "correction_included_in_hse06_ev": 0.16, "bonds_of_the_added_Lu": "O at 2.05, O at 2.10, O at 2.12, O at 2.14, O at 2.25 Å", "unpaired_electrons_tried_in_either_method": [0], "starts": {"HSE06": 2, "r²SCAN": 11}, "largest_force_ev_per_angstrom": 0.011, "relaxed_positions_of_atoms_that_moved_over_0.15_angstrom": {"O1": [6.78, 5.76, 2.75], "O12": [8.91, 4.53, 0.21], "O16": [6.72, 3.23, 1.4], "O29": [8.61, 3.1, 3.75], "O36": [6.94, 0.93, 4.51], "O45": [9.32, 1.5, 5.85], "O49": [10.91, 8.39, 1.56], "O52": [9.97, 5.95, 2.32], "O58": [0.51, 10.13, 0.11], "Ta96": [8.69, 1.31, 3.97]}}]}